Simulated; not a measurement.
{"formula": "K2LiNpSe4", "space_group": "P2/m", "property": "effective masses", "method": {"name": "r²SCAN+rVV10 without spin–orbit coupling or phonons, as the bare bands' conductivity masses, averaged over each edge's carriers at 300 K", "program": "The DFT code and BoltzTraP2 26.3.1"}, "notes": ["A carrier's mass is the harmonic mean over directions.", "The distance to the next band is the least at one k-point, among the states within 0.1 eV of the edge.", "The moments are held in their order, which a real crystal may have lost at 300 K. Another order, even of nearly the same energy, can halve or double a heavy mass.", "Values are capped at 50 mₑ. A heavier mass is only rough, and the interpolation's noise can make it far too light.", "The magnetic cell is 4 times as large as the crystal's primitive cell. That folds the bands, so the next band can be the same one, brought from another wavevector.", "In reality an actinide's 5f bands are much changed by spin–orbit coupling and by correlation, which are left out, so the figures for any edge that is made of them are only a rough guide.", "The remaining notes are on the crystal's structure and ground state.", "A partly filled 5f shell has several states in r²SCAN, and a calculation can end in one that is up to 0.1 eV per atom above the lowest, with another gap and another ranking of the magnetic orders.", "The ground state's moments on neptunium are the spins alone, without the orbital moments that spin–orbit coupling brings. The real moments on neptunium, and their order, may be quite different, or they may vanish.", "r²SCAN puts the filled 5f levels of neptunium too high and the empty ones too low, so the real gap may be much wider than r²SCAN's.", "r²SCAN+rVV10 can choose the wrong magnetic order, or give one to a crystal that really has none."], "caution": "Some of these results are doubtful; see the notes after them.", "values": {"electron_mass_mₑ": 6.2, "electron_masses_by_direction_mₑ": {"along b": 2.2, "at 9° from [10−1]": 43, "at 2° from [101]": "over 50"}, "electron_density_of_states_mass_mₑ": 5.9, "effective_density_of_conduction_states_at_300_K_per_cm3": 3.6e+20, "distance_to_the_next_conduction_band_of_its_spin_eV": 0.0, "hole_mass_mₑ": 3.8, "hole_masses_by_direction_mₑ": {"along b": 1.3, "along a": "over 50", "normal to the ab plane": "over 50"}, "hole_density_of_states_mass_mₑ": 5.6, "effective_density_of_valence_states_at_300_K_per_cm3": 3.4e+20, "distance_to_the_next_valence_band_of_its_spin_eV": 0.0}, "structure": {"cell": {"a": 6.942, "b": 4.223, "c": 7.845, "beta": 107.53}, "sites": [["K", "1a", 0, 0, 0], ["K", "1e", 0.5, 0.5, 0], ["Li", "1f", 0, 0.5, 0.5], ["Np", "1g", 0.5, 0, 0.5], ["Se", "2m", 0.2509, 0, 0.6986], ["Se", "2n", 0.2684, 0.5, 0.2969]], "relaxed_in": "r²SCAN+rVV10", "starting_structure": "a calculated one from the Alexandria database"}, "ground_state": {"method": "r²SCAN+rVV10", "program": "dft", "energy_above_hull_meV_per_atom": 89, "magnetic_order": "antiferromagnetic"}, "notes_on_the_results": {"notes": ["Electrons: 2.22 mₑ along b, 42.8 at 9° from [10−1] and over 120 at 2° from [101], with a harmonic mean of 6.22. Their density-of-states mass, with all bands and valleys, is 5.93 mₑ. At the edge's own wavevector, the next band of its spin lies 0.03 eV higher. Among the states within 0.1 eV of the edge, that vertical distance falls to zero.", "Holes: 1.30 mₑ along b, over 53 along a and over 53 normal to the ab plane, with a harmonic mean of 3.79. Their density-of-states mass, with all bands and valleys, is 5.64 mₑ. At the edge's own wavevector, the next band of its spin lies 0.02 eV lower. Among the states within 0.1 eV of the edge, that vertical distance falls to zero.", "The remaining notes are on the crystal's structure and ground state.", "The ground state's band edges weren't searched for again with spin–orbit coupling, so its gap with that may be too wide."], "on_the_method": {"known_error": "We have no test on magnets or on bands as narrow as its electrons' and holes', whose masses depend strongly on the functional, and whose real carriers often hop as small polarons."}}, "run_times": {"this_property": ["r²SCAN+rVV10 single point with band energies, 6 runs (32 atoms, 60 k-points, spin-polarised): from 2.3 min (bands at 1 k-point) to 12 min (bands at 320 k-points) on 16 vCPUs, summing to 43 min.", "BoltzTraP2, band interpolation and Boltzmann transport (32 atoms, 28 bands, 304 irreducible k-points): 4 s on 4 vCPUs (AMD EPYC).", "Together these used 12 vCPU-hours."]}}